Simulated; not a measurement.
{"formula": "MnSb2S4", "space_group": "C2/m", "property": "vacancy", "of": {"defect": "S vacancy", "site": ["S", "4i", 0.0069, 0, 0.1674], "charge": 0}, "method": {"name": "r²SCAN+rVV10 supercell, relaxed in a fixed cell", "program": "dft", "known_error": "In 25 pure metals the vacancy's energy was 0.3 eV from the measured one on average and up to 1.1 eV off, and five vacancies other than O's in compounds with a gap were 0.2 to 1.1 eV too low; no alloy or metallic compound was checked, and of magnetic compounds only two oxides, whose O vacancies were 0.3 and 0.9 eV too high."}, "notes": ["It is in an antiferromagnetic supercell of 84 atoms that repeats every 11.4 Å.", "In the compound the chemical potential of S is at most its element's, and wherever it is lower, the vacancy costs less by as much.", "Only the neutral defect was calculated, though in a crystal with a gap a charged one may cost less.", "An element's sites are numbered in the order in which the structure lists them.", "The values leave out spin–orbit coupling.", "The remaining notes are on the crystal's structure and ground state.", "A non-collinear magnetic order, of which none was calculated, may be lower.", "Without a U, the gap in r²SCAN+rVV10 of a compound with moments on an open d shell can be several times too narrow.", "r²SCAN+rVV10 can choose the wrong magnetic order, or give one to a crystal that really has none."], "structure": {"cell": {"a": 12.557, "b": 3.802, "c": 15.062, "beta": 113.94}, "sites": [["Mn", "2a", 0, 0, 0], ["Mn", "2c", 0, 0, 0.5], ["Sb", "4i", 0.2312, 0, 0.3736], ["Sb", "4i", 0.3546, 0, 0.1306], ["S", "4i", 0.0069, 0, 0.1674], ["S", "4i", 0.1608, 0, 0.6724], ["S", "4i", 0.3441, 0, 0.9623], ["S", "4i", 0.3876, 0, 0.5412]], "relaxed_in": "r²SCAN+rVV10", "starting_structure": "a calculated one from the Materials Project"}, "values": {"formation_energy_with_its_atom_put_in_its_element_eV": 2.01, "the_same_with_no_atom_moved_eV": 2.38, "element_as": "orthorhombic S₈ (space group Fddd)", "change_of_net_moment_muB": 0.0}, "ground_state": {"method": "r²SCAN+rVV10", "program": "dft", "energy_above_hull_meV_per_atom": 2, "magnetic_order": "antiferromagnetic"}, "notes_on_the_results": {"notes": ["Of the sites that DFT relaxed, the cheapest is S1.", "Relaxing moves the nearest atoms: 1 Mn by 0.20 Å outwards; 2 Sb by 0.27 Å inwards. The only distance that shortens by 0.4 Å or more, to under 3.6 Å, is Sb–Sb, from 3.80 to 3.19 Å.", "The crystal's gap in r²SCAN+rVV10 is 1.16 eV, and the vacancy leaves no level deep in it, and no free electrons or holes. Its empty levels lie down to about 0.1 eV under the conduction band, and its filled levels lie in the valence band or near it, so any electrons that it frees lie that low, which doesn't rule out a deep donor.", "A learned potential (PET-OMat) gave DFT its first guesses, and found no other low minimum by pushing the atoms around this vacancy. From the undistorted crystal, DFT reached the same energy. Also relaxed: S2, 0.01 eV higher (its largest move is Mn's 0.29 Å and its shortest new contact is Sb–Sb at 3.31 Å); S4, 0.01 eV higher (its largest move is Sb's 0.36 Å and its shortest new contact is Sb–Sb at 3.59 Å); S3, 0.10 eV higher (its largest move is Sb's 0.43 Å and its shortest new contact is Sb–Sb at 3.45 Å)."]}, "run_times": {"this_property": ["The learned potential PET-OMat, relaxations of a supercell with a vacancy (83 atoms, 4 defect positions): 81 s on 16 vCPUs (AMD EPYC).", "r²SCAN+rVV10 relaxation in a fixed cell, 8 runs (4 k-points, spin-polarised): from 75 s (84 atoms, 5 steps) to 2.2 min (83 atoms, 8 steps) on 16 vCPUs (AMD EPYC), summing to 13 min.", "r²SCAN+rVV10 single point, 10 runs (spin-polarised): from 11 s (28 atoms, 12 k-points) to 93 s (83 atoms, 8 k-points) on 16 vCPUs (AMD EPYC), summing to 8.5 min.", "Together these used 6.0 vCPU-hours.", "Its runs, timed or not, include those on the perfect crystal, but not any shared ones behind its element's energy."]}}